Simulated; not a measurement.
{"material": "NbCr₂ on AlGaN₂(0001)", "family": "contacts to nitride semiconductors", "design": {"semiconductor": "AlGaN2", "face": "(0001)", "contact": "NbCr2"}, "name": "NbCr₂ on AlGaN₂(0001)", "semiconductor": "AlGaN2", "semiconductor_face": "(0001)", "contact": "NbCr2", "contact_structure": "relaxed from COD 1524739", "contact_space_group": "Fd-3m", "spin": "none, so any magnetic order is left out", "terminating_element": null, "segregated_element": null, "method": "Periodic cells of alternating semiconductor and contact, each with two interfaces and its own orientation of the contact, which takes the strain. The learned potential PET-MAD chose each cell's endings and arrangement. Our DFT code then relaxed all but the semiconductor's middle in r²SCAN (PAW, 480 eV). A barrier joins r²SCAN's Fermi level to the bulk's HSE06 band edges through the electrostatic potential in that middle, with spin–orbit coupling in the valence edge. It is the named face's, and the interface energy is the mean of that face's and the opposite one's. The interface energy is against the bulk semiconductor and the strained contact, whose strain energy is the learned potential's, at the chemical potentials given, which are in the middle of any range that is left free, and against the pure element for any added atoms. That with no reservoir has each cell at the potentials that favour it least, of those that the two crystals allow with the difference between the two mixed elements held as given. A relaxation has settled once its forces are under 0.12 eV/Å and the next step promises under 0.03 eV, or once they are under 0.35 eV/Å and two steps have gained under 0.03 eV.", "check_against_measurements": {"summary": "This method failed its comparison with measurements on such contacts. Against published electron barriers of 13 contacts on GaN and AlN, it was 1.16 eV off (root mean square), though studies of n-type and p-type layers differ by more than that among themselves. Within one study, the difference between two contacts was 1.00 eV off, which is worse than the 0.42 eV of predicting none. AlGaN₂, BN, most compounds and interface energies are unchecked. That comparison came before the search was made to favour stoichiometric faces, and a rerun of most of its cases was still worse than predicting none. The calculated gaps of GaN and AlN are 3.15 and 5.61 eV, against a measured 3.43 (Liu et al., MRS Proceedings) and 6.02 (Physical Review B 82, 075208, 2010). So these values are this method's, and aren't known to be a real contact's.", "properties": {}}, "notes": ["across this face the ordered alloy is a stack of pure planes, and each face is tried with only three of its four endings, so which parent compound's layer the contact meets, and a surplus of up to a plane, needn't be a preference", "on this polar face the barrier is rough, as the potential's slope in the semiconductor's middle is followed in a straight line to the face", "every interface is clean and at 0 K; the search lets the outer 3 to 4 Å of each crystal mix, which for a reactive metal can take up most or all of the contact, as that may be only 11 Å thick", "the search is short and can miss the lowest arrangement, and the barriers have no image lowering or band bending", "the k-mesh is shifted to leave out the zone's centre, so states at a band's very edge aren't sampled; a negative barrier means that the Fermi level lies in the band, and its size is rough", "VASP supplied the band edges' small steps from the k-mesh to the true extrema, and the spin–orbit shift", "the two mixed elements' chemical potentials differ as the energies of formation of AlN and GaN do, or as nearly as the contact allows", "in choosing the cells, any more or less N than a stoichiometric face has was priced at whichever end of the semiconductor's range of chemical potentials favours it least", "AlGaN₂ is an ordered crystal, which stands for the alloy with equal parts", "the search could add or remove outer atoms, so the element that meets the contact needn't be the one that usually ends this face"], "caution": "Some of these results are doubtful; see the notes after them.", "electron_barrier_eV": 1.4, "hole_barrier_eV": 2.79, "hse06_band_gap_eV": 4.18, "interface_energy_J_per_m2": 0.93, "interface_energy_with_no_reservoir_J_per_m2": 1.47, "values_are": "means over the cells", "cells_without_a_result": 0, "barrier_standard_error_eV": 0.19, "barrier_standard_error_is": "from the 0.27 eV by which such a contact's cells usually scatter", "chemical_potentials_against_the_elements_eV": {"Al": -2.6, "Ga": -0.65, "N": -0.65, "Nb": -0.04, "Cr": -0.02}, "cells": [{"contact_face": "(111)", "contact_strains_percent": [-1.7, -1.7], "area_angstrom2": 60.0, "formula": "Al28Cr39Ga29N62Nb23", "electron_barrier_eV": 1.42, "hole_barrier_eV": 2.76, "interface_energy_J_per_m2": 0.94, "rough_electron_barrier_at_the_opposite_face_eV": 0.88, "k_mesh": [4, 4, 1], "largest_force_eV_per_angstrom": 0.106, "relaxation_settled": true, "thickest_mixed_layer_angstrom": 0.1, "contact_atoms": 62, "contact_atoms_over_3.6_angstrom_from_the_semiconductors": 36, "structure_from_the_learned_potential": {"lattice_angstrom": [[-1.573, 8.172, 0.0], [-6.291, -5.448, 0.0], [-2.101, -1.813, 35.807]], "species": ["Cr", "Cr", "Cr", "Cr", "Cr", "Cr", "Cr", "Cr", "Cr", "Nb", "Nb", "Nb", "Cr", "Cr", "Cr", "Nb", "Nb", "Nb", "N", "N", "N", "N", "N", "N", "N", "Ga", "Ga", "Ga", "Ga", "Ga", "Ga", "Ga", "N", "N", "N", "N", "N", "N", "N", "Al", "Al", "Al", "Al", "Al", "Al", "Al", "N", "N", "N", "N", "N", "N", "N", "Ga", "Ga", "Ga", "Ga", "Ga", "Ga", "Ga", "N", "N", "N", "N", "N", "N", "N", "Al", "Al", "Al", "Al", "Al", "Al", "Al", "N", "N", "N", "N", "N", "N", "N", "Ga", "Ga", "Ga", "Ga", "Ga", "Ga", "Ga", "N", "N", "N", "N", "N", "N", "N", "Al", "Al", "Al", "Al", "Al", "Al", "Al", "N", "N", "N", "N", "N", "N", "N", "Ga", "Ga", "Ga", "Ga", "Ga", "Ga", "Ga", "Al", "N", "N", "N", "N", "N", "N", "N", "Al", "Al", "Al", "Al", "Al", "Al", "N", "N", "N", "N", "N", "N", "Nb", "Nb", "Cr", "Cr", "Cr", "Ga", "Nb", "Nb", "Nb", "Cr", "Cr", "Cr", "Cr", "Cr", "Cr", "Cr", "Cr", "Cr", "Nb", "Nb", "Nb", "Cr", "Cr", "Cr", "Nb", "Nb", "Nb", "Cr", "Cr", "Cr", "Cr", "Cr", "Cr", "Cr", "Cr", "Cr", "Nb", "Nb", "Nb", "Cr", "Cr", "Cr", "Nb", "Nb", "Nb"], "cartesian_positions_angstrom": [[-4.986, 4.09, -14.665], [-5.775, 1.796, -14.661], [-3.392, 2.262, -14.663], [-1.834, 6.797, -14.653], [-1.83, 0.452, -14.651], [-2.627, -1.823, -14.653], [-4.962, -2.283, -14.541], [-1.061, 2.705, -14.542], [-6.558, -0.444, -14.542], [-5.764, -4.643, -13.112], [-2.708, 4.581, -13.116], [-4.111, 0.046, -13.114], [-6.717, 0.787, -12.452], [-3.835, -2.758, -12.458], [-2.046, 1.967, -12.456], [-1.58, -0.913, -12.288], [-4.718, 2.72, -12.298], [-6.293, -1.82, -12.13], [-1.572, 8.088, -10.686], [-3.075, 0.036, -10.68], [-3.214, 5.489, -10.678], [-6.323, -0.044, -10.602], [-4.74, -2.678, -10.601], [-1.52, 2.715, -10.601], [-4.718, 2.723, -10.274], [-4.657, -0.845, -9.898], [-1.661, 4.558, -9.898], [-6.265, -3.722, -9.898], [-4.73, 4.59, -9.833], [-6.33, 1.778, -9.831], [-3.095, 1.797, -9.833], [-1.572, -0.911, -9.717], [-6.276, -3.65, -7.948], [-4.711, -0.888, -7.948], [-1.594, 4.535, -7.947], [-4.718, 4.569, -7.901], [-3.12, 1.801, -7.902], [-6.316, 1.8, -7.9], [-1.572, -0.908, -7.847], [-4.718, 2.724, -7.343], [-1.558, 2.718, -7.324], [-4.721, -2.71, -7.325], [-6.302, -0.011, -7.324], [-3.145, 5.431, -7.275], [-7.849, 2.732, -7.274], [-3.16, 0.008, -7.275], [-4.724, -2.718, -5.45], [-6.294, -0.006, -5.45], [-3.151, 0.0, -5.42], [-4.719, 2.725, -5.459], [0.0, 0.005, -5.419], [-1.567, 2.726, -5.45], [-3.144, 5.446, -5.42], [-6.29, -3.625, -4.744], [-1.569, 4.537, -4.744], [-4.725, -0.909, -4.744], [-6.285, 1.813, -4.752], [-1.574, -0.907, -4.738], [-3.146, 1.825, -4.752], [-4.726, 4.537, -4.752], [-6.291, -3.632, -2.798], [-1.573, 4.54, -2.798], [-4.718, -0.908, -2.798], [-6.291, 1.816, -2.798], [-1.573, -0.908, -2.798], [-3.145, 1.816, -2.798], [-4.718, 4.54, -2.798], [-4.718, -2.724, -2.226], [-6.291, 0.0, -2.226], [-3.145, 0.0, -2.226], [-4.718, 2.724, -2.226], [0.0, 0.0, -2.226], [-1.573, 2.724, -2.226], [-3.145, 5.448, -2.226], [-4.718, -2.724, -0.334], [-6.291, 0.0, -0.334], [-3.145, 0.0, -0.334], [-4.718, 2.724, -0.334], [0.0, 0.0, -0.334], [-1.573, 2.724, -0.334], [-3.145, 5.448, -0.334], [-6.291, -3.632, 0.334], [-1.573, 4.54, 0.334], [-4.718, -0.908, 0.334], [-6.291, 1.816, 0.334], [-1.573, -0.908, 0.334], [-3.145, 1.816, 0.334], [-4.718, 4.54, 0.334], [-6.291, -3.632, 2.3], [-1.573, 4.54, 2.3], [-4.718, -0.908, 2.3], [-6.291, 1.816, 2.3], [-1.573, -0.908, 2.3], [-3.145, 1.816, 2.3], [-4.718, 4.54, 2.3], [-4.718, -2.724, 2.872], [-6.291, 0.0, 2.872], [-3.145, 0.0, 2.872], [-4.718, 2.724, 2.872], [0.0, 0.0, 2.872], [-1.573, 2.724, 2.872], [-3.145, 5.448, 2.872], [-4.732, -2.728, 4.779], [-6.281, -0.008, 4.779], [-3.147, 0.005, 4.778], [-4.719, 2.725, 4.76], [0.003, -0.001, 4.778], [-1.572, 2.738, 4.778], [-3.15, 5.446, 4.778], [-6.306, -3.634, 5.438], [-1.569, 4.555, 5.438], [-4.708, -0.918, 5.438], [-6.282, 1.81, 5.398], [-1.574, -0.907, 5.412], [-3.145, 1.83, 5.398], [-4.73, 4.536, 5.398], [-4.72, 2.724, 7.916], [-6.253, 1.806, 7.375], [-3.156, 1.855, 7.376], [-4.747, 4.512, 7.375], [-4.674, -0.939, 7.425], [-6.341, -3.653, 7.424], [-1.568, 4.594, 7.425], [-1.574, -0.907, 7.397], [-3.122, 0.052, 7.94], [-7.833, 2.68, 7.939], [-3.202, 5.445, 7.939], [-4.738, -2.777, 7.987], [-6.236, 0.011, 7.988], [-1.611, 2.768, 7.989], [-2.851, 0.4, 9.802], [-7.665, 2.272, 9.801], [-3.64, 5.506, 9.799], [-5.884, -0.024, 9.848], [-4.94, -3.065, 9.848], [-1.757, 3.088, 9.849], [-1.571, -0.907, 10.61], [-6.292, -1.818, 10.705], [-4.284, 0.124, 10.859], [-5.619, -4.521, 10.864], [-2.674, 4.412, 10.863], [-4.721, 2.726, 10.888], [-3.612, -2.739, 11.46], [-2.141, 1.775, 11.465], [-6.832, 0.964, 11.464], [-2.901, -0.488, 13.071], [-0.548, 0.031, 13.073], [-2.847, 5.9, 13.071], [-5.222, -0.934, 13.084], [-6.062, -3.183, 13.086], [-1.298, 4.112, 13.089], [-6.053, 3.21, 13.032], [-4.476, 1.328, 13.033], [-3.633, 3.632, 13.033], [-3.661, -2.737, 14.549], [-2.112, 1.809, 14.558], [-6.813, 0.917, 14.552], [-1.574, -0.916, 15.127], [-6.29, -1.82, 15.142], [-4.722, 2.72, 15.076], [-5.77, -4.542, 15.612], [-4.196, -0.002, 15.611], [-2.621, 4.53, 15.613], [-1.841, 0.46, 17.139], [-6.556, -0.459, 17.126], [-4.978, 4.069, 17.11], [-2.619, -1.819, 17.119], [-1.063, 2.709, 17.143], [-5.76, 1.817, 17.116], [-1.838, 6.808, 17.125], [-4.984, -2.277, 17.123], [-3.405, 2.261, 17.133], [-5.768, -4.544, 18.666], [-4.194, -0.005, 18.666], [-2.625, 4.533, 18.666], [-3.672, -2.731, 19.097], [-2.098, 1.809, 19.202], [-6.818, 0.9, 19.109], [-1.579, -0.901, 19.69], [-6.304, -1.831, 19.69], [-4.707, 2.714, 19.686]]}, "structure_relaxed_in_r2scan": {"lattice_angstrom": [[-1.573, 8.172, 0.0], [-6.291, -5.448, 0.0], [-2.101, -1.848, 35.796]], "species": ["Cr", "Cr", "Cr", "Cr", "Cr", "Cr", "Cr", "Cr", "Cr", "Nb", "Nb", "Nb", "Cr", "Cr", "Cr", "Nb", "Nb", "Nb", "N", "N", "N", "N", "N", "N", "N", "Ga", "Ga", "Ga", "Ga", "Ga", "Ga", "Ga", "N", "N", "N", "N", "N", "N", "N", "Al", "Al", "Al", "Al", "Al", "Al", "Al", "N", "N", "N", "N", "N", "N", "N", "Ga", "Ga", "Ga", "Ga", "Ga", "Ga", "Ga", "N", "N", "N", "N", "N", "N", "N", "Al", "Al", "Al", "Al", "Al", "Al", "Al", "N", "N", "N", "N", "N", "N", "N", "Ga", "Ga", "Ga", "Ga", "Ga", "Ga", "Ga", "N", "N", "N", "N", "N", "N", "N", "Al", "Al", "Al", "Al", "Al", "Al", "Al", "N", "N", "N", "N", "N", "N", "N", "Ga", "Ga", "Ga", "Ga", "Ga", "Ga", "Ga", "Al", "N", "N", "N", "N", "N", "N", "N", "Al", "Al", "Al", "Al", "Al", "Al", "N", "N", "N", "N", "N", "N", "Nb", "Nb", "Cr", "Cr", "Cr", "Ga", "Nb", "Nb", "Nb", "Cr", "Cr", "Cr", "Cr", "Cr", "Cr", "Cr", "Cr", "Cr", "Nb", "Nb", "Nb", "Cr", "Cr", "Cr", "Nb", "Nb", "Nb", "Cr", "Cr", "Cr", "Cr", "Cr", "Cr", "Cr", "Cr", "Cr", "Nb", "Nb", "Nb", "Cr", "Cr", "Cr", "Nb", "Nb", "Nb"], "cartesian_positions_angstrom": [[-5.001, 4.107, -14.69], [-5.772, 1.816, -14.689], [-3.4, 2.307, -14.7], [-1.855, 6.839, -14.678], [-1.841, 0.466, -14.693], [-2.624, -1.786, -14.679], [-4.946, -2.262, -14.566], [-1.085, 2.727, -14.558], [-6.565, -0.39, -14.551], [-5.769, -4.631, -13.16], [-2.728, 4.631, -13.143], [-4.092, 0.065, -13.152], [-6.714, 0.743, -12.52], [-3.883, -2.755, -12.538], [-2.012, 2.006, -12.572], [-1.564, -0.894, -12.299], [-4.716, 2.72, -12.301], [-6.284, -1.81, -12.162], [-1.611, 8.107, -10.607], [-3.077, -0.02, -10.597], [-3.173, 5.508, -10.607], [-6.319, -0.048, -10.586], [-4.744, -2.685, -10.587], [-1.517, 2.716, -10.593], [-4.716, 2.718, -10.269], [-4.665, -0.863, -9.885], [-1.646, 4.55, -9.889], [-6.272, -3.71, -9.89], [-4.722, 4.604, -9.873], [-6.346, 1.772, -9.865], [-3.077, 1.778, -9.88], [-1.573, -0.917, -9.694], [-6.277, -3.646, -7.913], [-4.718, -0.896, -7.91], [-1.588, 4.529, -7.912], [-4.719, 4.566, -7.9], [-3.118, 1.798, -7.902], [-6.315, 1.796, -7.896], [-1.572, -0.912, -7.806], [-4.716, 2.72, -7.377], [-1.562, 2.713, -7.327], [-4.718, -2.716, -7.325], [-6.302, -0.01, -7.324], [-3.147, 5.426, -7.282], [-7.846, 2.728, -7.282], [-3.16, 0.008, -7.284], [-4.72, -2.722, -5.432], [-6.293, -0.006, -5.432], [-3.15, -0.0, -5.407], [-4.718, 2.722, -5.46], [0.004, 0.001, -5.406], [-1.568, 2.722, -5.433], [-3.144, 5.44, -5.406], [-6.289, -3.629, -4.753], [-1.569, 4.534, -4.753], [-4.723, -0.911, -4.753], [-6.281, 1.812, -4.762], [-1.573, -0.91, -4.751], [-3.148, 1.823, -4.763], [-4.724, 4.53, -4.762], [-6.291, -3.632, -2.798], [-1.573, 4.54, -2.798], [-4.718, -0.908, -2.798], [-6.291, 1.816, -2.798], [-1.573, -0.908, -2.798], [-3.145, 1.816, -2.798], [-4.718, 4.54, -2.798], [-4.718, -2.724, -2.226], [-6.291, 0.0, -2.226], [-3.145, 0.0, -2.226], [-4.718, 2.724, -2.226], [0.0, 0.0, -2.226], [-1.573, 2.724, -2.226], [-3.145, 5.448, -2.226], [-4.718, -2.724, -0.334], [-6.291, 0.0, -0.334], [-3.145, 0.0, -0.334], [-4.718, 2.724, -0.334], [0.0, 0.0, -0.334], [-1.573, 2.724, -0.334], [-3.145, 5.448, -0.334], [-6.291, -3.632, 0.334], [-1.573, 4.54, 0.334], [-4.718, -0.908, 0.334], [-6.291, 1.816, 0.334], [-1.573, -0.908, 0.334], [-3.145, 1.816, 0.334], [-4.718, 4.54, 0.334], [-6.291, -3.632, 2.3], [-1.573, 4.54, 2.3], [-4.718, -0.908, 2.3], [-6.291, 1.816, 2.3], [-1.573, -0.908, 2.3], [-3.145, 1.816, 2.3], [-4.718, 4.54, 2.3], [-4.718, -2.724, 2.872], [-6.291, 0.0, 2.872], [-3.145, 0.0, 2.872], [-4.718, 2.724, 2.872], [0.0, 0.0, 2.872], [-1.573, 2.724, 2.872], [-3.145, 5.448, 2.872], [-4.73, -2.729, 4.769], [-6.28, -0.007, 4.769], [-3.146, 0.006, 4.767], [-4.718, 2.725, 4.747], [0.006, -0.001, 4.766], [-1.57, 2.737, 4.768], [-3.149, 5.444, 4.767], [-6.306, -3.634, 5.447], [-1.567, 4.555, 5.447], [-4.707, -0.919, 5.446], [-6.275, 1.811, 5.415], [-1.572, -0.908, 5.414], [-3.148, 1.833, 5.414], [-4.73, 4.53, 5.416], [-4.717, 2.724, 7.994], [-6.251, 1.808, 7.367], [-3.156, 1.856, 7.366], [-4.745, 4.512, 7.368], [-4.675, -0.935, 7.419], [-6.335, -3.653, 7.42], [-1.567, 4.591, 7.421], [-1.571, -0.907, 7.374], [-3.113, 0.055, 7.934], [-7.831, 2.673, 7.939], [-3.204, 5.448, 7.936], [-4.732, -2.774, 7.993], [-6.238, 0.016, 7.99], [-1.61, 2.761, 7.993], [-2.837, 0.39, 9.784], [-7.676, 2.272, 9.788], [-3.63, 5.516, 9.786], [-5.894, -0.016, 9.851], [-4.933, -3.048, 9.853], [-1.752, 3.071, 9.855], [-1.57, -0.909, 10.615], [-6.291, -1.814, 10.677], [-4.295, 0.187, 10.803], [-5.57, -4.537, 10.837], [-2.714, 4.37, 10.82], [-4.72, 2.723, 10.724], [-3.611, -2.729, 11.504], [-2.126, 1.768, 11.516], [-6.854, 0.958, 11.511], [-2.912, -0.493, 13.04], [-0.559, 0.031, 13.043], [-2.83, 5.884, 13.032], [-5.213, -0.936, 13.028], [-6.068, -3.169, 13.043], [-1.29, 4.105, 13.049], [-6.048, 3.212, 12.959], [-4.477, 1.332, 12.963], [-3.637, 3.627, 12.97], [-3.651, -2.76, 14.516], [-2.131, 1.814, 14.535], [-6.791, 0.937, 14.52], [-1.569, -0.916, 15.08], [-6.285, -1.816, 15.093], [-4.728, 2.728, 15.011], [-5.781, -4.534, 15.552], [-4.197, -0.014, 15.538], [-2.608, 4.544, 15.547], [-1.842, 0.471, 17.095], [-6.561, -0.453, 17.074], [-4.979, 4.069, 17.058], [-2.622, -1.814, 17.059], [-1.074, 2.709, 17.098], [-5.753, 1.827, 17.062], [-1.838, 6.813, 17.076], [-4.984, -2.272, 17.071], [-3.407, 2.267, 17.085], [-5.766, -4.538, 18.617], [-4.199, -0.002, 18.603], [-2.632, 4.542, 18.618], [-3.676, -2.721, 19.064], [-2.102, 1.812, 19.188], [-6.82, 0.905, 19.087], [-1.591, -0.897, 19.607], [-6.315, -1.828, 19.61], [-4.717, 2.719, 19.608]]}}, {"contact_face": "(111)", "contact_strains_percent": [-1.7, -1.7], "area_angstrom2": 60.0, "formula": "Al28Cr39Ga35N70Nb24", "electron_barrier_eV": 1.37, "hole_barrier_eV": 2.82, "interface_energy_J_per_m2": 0.92, "rough_electron_barrier_at_the_opposite_face_eV": 0.98, "k_mesh": [4, 4, 1], "largest_force_eV_per_angstrom": 0.096, "relaxation_settled": true, "thickest_mixed_layer_angstrom": 0.0, "contact_atoms": 63, "contact_atoms_over_3.6_angstrom_from_the_semiconductors": 36, "structure_from_the_learned_potential": {"lattice_angstrom": [[-1.573, 8.172, 0.0], [-6.291, -5.448, 0.0], [-0.115, 3.481, 38.379]], "species": ["Cr", "Cr", "Cr", "Cr", "Cr", "Cr", "Cr", "Cr", "Cr", "Nb", "Nb", "Nb", "Cr", "Cr", "Cr", "Nb", "Nb", "Nb", "N", "N", "N", "N", "N", "N", "N", "Ga", "Ga", "Ga", "Ga", "Ga", "Ga", "Ga", "N", "N", "N", "N", "N", "N", "N", "Al", "Al", "Al", "Al", "Al", "Al", "Al", "N", "N", "N", "N", "N", "N", "N", "Ga", "Ga", "Ga", "Ga", "Ga", "Ga", "Ga", "N", "N", "N", "N", "N", "N", "N", "Al", "Al", "Al", "Al", "Al", "Al", "Al", "N", "N", "N", "N", "N", "N", "N", "Ga", "Ga", "Ga", "Ga", "Ga", "Ga", "Ga", "N", "N", "N", "N", "N", "N", "N", "Al", "Al", "Al", "Al", "Al", "Al", "Al", "N", "N", "N", "N", "N", "N", "N", "Ga", "Ga", "Ga", "Ga", "Ga", "Ga", "Ga", "N", "N", "N", "N", "N", "N", "N", "Al", "Al", "Al", "Al", "Al", "Al", "Al", "N", "N", "N", "N", "N", "N", "N", "Ga", "Ga", "Ga", "Ga", "Ga", "Ga", "Ga", "N", "N", "N", "N", "N", "N", "N", "Nb", "Nb", "Nb", "Cr", "Cr", "Cr", "Nb", "Nb", "Nb", "Cr", "Cr", "Cr", "Cr", "Cr", "Cr", "Cr", "Cr", "Cr", "Nb", "Nb", "Nb", "Cr", "Cr", "Cr", "Nb", "Nb", "Nb", "Cr", "Cr", "Cr", "Cr", "Cr", "Cr", "Cr", "Cr", "Cr", "Nb", "Nb", "Nb", "Cr", "Cr", "Cr", "Nb", "Nb", "Nb"], "cartesian_positions_angstrom": [[-3.661, -1.812, -14.654], [-6.024, 4.069, -14.654], [-6.041, -2.272, -14.652], [-6.81, 1.81, -14.588], [-1.312, 4.986, -14.588], [-2.882, 6.808, -14.588], [-2.083, 2.732, -14.547], [-4.472, 2.27, -14.545], [-2.879, 0.428, -14.542], [-5.315, -0.049, -13.074], [-0.443, 0.867, -13.077], [-3.674, 4.627, -13.075], [-5.573, 2.82, -12.436], [-2.802, -0.784, -12.441], [-1.062, 3.423, -12.434], [-4.716, -2.727, -12.315], [-3.14, 1.818, -12.191], [-1.574, 6.353, -12.188], [-6.338, -0.035, -10.701], [-7.815, 2.695, -10.699], [-3.145, 5.5, -10.696], [-4.675, 2.664, -10.573], [-1.644, 2.713, -10.57], [-3.118, 0.064, -10.57], [-4.719, -2.725, -10.294], [-4.655, 4.52, -9.902], [-4.734, -0.845, -9.899], [-6.339, -3.68, -9.9], [-6.26, 1.786, -9.859], [-1.566, -0.871, -9.858], [-1.611, 4.524, -9.855], [-3.147, 1.813, -9.644], [-4.686, 4.526, -7.941], [-4.722, -0.874, -7.939], [-6.318, -3.654, -7.939], [-6.294, 1.818, -7.929], [-1.573, -0.913, -7.928], [-1.568, 4.541, -7.926], [-3.145, 1.816, -7.796], [-4.718, -2.724, -7.386], [-0.006, 0.0, -7.31], [-6.287, 0.005, -7.309], [-3.143, 5.442, -7.31], [-4.738, 2.742, -7.277], [-1.547, 2.731, -7.276], [-3.152, -0.026, -7.276], [-4.719, -2.723, -5.485], [-6.294, 0.002, -5.442], [-3.146, -0.008, -5.419], [-4.728, 2.728, -5.42], [-0.002, -0.002, -5.442], [-1.567, 2.73, -5.419], [-3.145, 5.449, -5.442], [-6.28, -3.63, -4.752], [-1.574, 4.546, -4.741], [-4.724, -0.918, -4.752], [-6.296, 1.815, -4.741], [-1.57, -0.91, -4.742], [-3.146, 1.817, -4.744], [-4.726, 4.551, -4.752], [-6.291, -3.632, -2.798], [-1.573, 4.54, -2.798], [-4.718, -0.908, -2.798], [-6.291, 1.816, -2.798], [-1.573, -0.908, -2.798], [-3.145, 1.816, -2.798], [-4.718, 4.54, -2.798], [-4.718, -2.724, -2.226], [-6.291, 0.0, -2.226], [-3.145, 0.0, -2.226], [-4.718, 2.724, -2.226], [0.0, 0.0, -2.226], [-1.573, 2.724, -2.226], [-3.145, 5.448, -2.226], [-4.718, -2.724, -0.334], [-6.291, 0.0, -0.334], [-3.145, 0.0, -0.334], [-4.718, 2.724, -0.334], [0.0, 0.0, -0.334], [-1.573, 2.724, -0.334], [-3.145, 5.448, -0.334], [-6.291, -3.632, 0.334], [-1.573, 4.54, 0.334], [-4.718, -0.908, 0.334], [-6.291, 1.816, 0.334], [-1.573, -0.908, 0.334], [-3.145, 1.816, 0.334], [-4.718, 4.54, 0.334], [-6.291, -3.632, 2.3], [-1.573, 4.54, 2.3], [-4.718, -0.908, 2.3], [-6.291, 1.816, 2.3], [-1.573, -0.908, 2.3], [-3.145, 1.816, 2.3], [-4.718, 4.54, 2.3], [-4.718, -2.724, 2.872], [-6.291, 0.0, 2.872], [-3.145, 0.0, 2.872], [-4.718, 2.724, 2.872], [0.0, 0.0, 2.872], [-1.573, 2.724, 2.872], [-3.145, 5.448, 2.872], [-4.722, -2.718, 4.77], [-6.292, 0.002, 4.772], [-3.143, 0.003, 4.772], [-4.724, 2.72, 4.772], [0.004, 0.0, 4.77], [-1.578, 2.72, 4.77], [-3.145, 5.451, 4.776], [-6.293, -3.632, 5.419], [-1.569, 4.534, 5.416], [-4.716, -0.901, 5.422], [-6.294, 1.814, 5.434], [-1.568, -0.899, 5.422], [-3.151, 1.817, 5.429], [-4.724, 4.538, 5.411], [-6.289, -3.63, 7.389], [-4.726, 4.537, 7.382], [-1.569, 4.52, 7.391], [-4.712, -0.892, 7.4], [-1.556, -0.892, 7.404], [-3.158, 1.816, 7.412], [-6.297, 1.807, 7.424], [-3.144, 5.447, 7.893], [-4.723, -2.71, 7.932], [-1.574, 2.702, 7.956], [-6.299, -0.017, 7.961], [-4.73, 2.729, 7.963], [-3.134, 0.002, 7.962], [-6.275, -5.424, 7.98], [-3.149, 5.45, 9.771], [-4.723, -2.675, 9.816], [-1.588, 2.662, 9.865], [-6.332, -0.053, 9.889], [-3.104, -0.008, 9.889], [-4.749, 2.746, 9.891], [-6.243, -5.39, 9.918], [-4.728, 4.619, 10.44], [-1.677, 4.473, 10.458], [-1.49, -0.946, 10.453], [-4.691, -0.891, 10.516], [-3.186, 1.818, 10.517], [-6.3, 1.756, 10.526], [-6.255, -3.55, 10.597], [-4.781, 4.918, 12.372], [-2.118, 4.17, 12.376], [-2.763, 6.947, 12.389], [-6.019, -2.899, 12.454], [-3.557, 1.767, 12.472], [-4.51, -0.674, 12.49], [-6.26, 1.409, 12.492], [-6.586, -0.932, 13.088], [-5.275, 3.183, 13.15], [-2.529, -0.027, 13.15], [-4.3, -2.217, 13.461], [-2.533, 2.767, 13.526], [-7.646, 1.799, 13.56], [-3.238, 5.328, 13.816], [-6.412, -3.808, 14.191], [-4.837, 0.777, 14.22], [-3.291, -1.124, 15.607], [-3.978, 3.043, 15.607], [-7.217, 0.341, 15.608], [-4.022, -3.414, 15.64], [-5.587, -1.544, 15.677], [-1.61, 3.548, 15.66], [-2.473, 1.249, 15.696], [-6.436, 2.559, 15.699], [-1.008, -0.598, 15.691], [-6.403, -3.792, 17.206], [-3.257, 5.29, 17.094], [-4.832, 0.753, 17.17], [-5.351, 3.469, 17.697], [-6.927, -1.061, 17.7], [-2.22, -0.164, 17.702], [-2.738, 2.584, 18.207], [-4.296, -1.981, 18.203], [-7.465, 1.645, 18.213], [-4.304, 4.386, 19.718], [-5.884, -0.166, 19.716], [-1.164, 0.752, 19.732], [-5.093, -4.247, 19.731], [-1.956, 4.838, 19.723], [-3.511, 0.294, 19.714], [-5.096, 2.118, 19.72], [-6.665, -2.427, 19.732], [-1.949, -1.529, 19.723], [-2.732, 2.571, 21.263], [-4.306, -1.977, 21.26], [-7.456, 1.658, 21.264], [-6.404, -3.791, 21.731], [-3.26, 5.289, 21.771], [-4.832, 0.749, 21.697], [-5.354, 3.487, 22.289], [-6.94, -1.07, 22.288], [-2.202, -0.165, 22.289]]}, "structure_relaxed_in_r2scan": {"lattice_angstrom": [[-1.573, 8.172, 0.0], [-6.291, -5.448, 0.0], [-0.097, 3.483, 38.429]], "species": ["Cr", "Cr", "Cr", "Cr", "Cr", "Cr", "Cr", "Cr", "Cr", "Nb", "Nb", "Nb", "Cr", "Cr", "Cr", "Nb", "Nb", "Nb", "N", "N", "N", "N", "N", "N", "N", "Ga", "Ga", "Ga", "Ga", "Ga", "Ga", "Ga", "N", "N", "N", "N", "N", "N", "N", "Al", "Al", "Al", "Al", "Al", "Al", "Al", "N", "N", "N", "N", "N", "N", "N", "Ga", "Ga", "Ga", "Ga", "Ga", "Ga", "Ga", "N", "N", "N", "N", "N", "N", "N", "Al", "Al", "Al", "Al", "Al", "Al", "Al", "N", "N", "N", "N", "N", "N", "N", "Ga", "Ga", "Ga", "Ga", "Ga", "Ga", "Ga", "N", "N", "N", "N", "N", "N", "N", "Al", "Al", "Al", "Al", "Al", "Al", "Al", "N", "N", "N", "N", "N", "N", "N", "Ga", "Ga", "Ga", "Ga", "Ga", "Ga", "Ga", "N", "N", "N", "N", "N", "N", "N", "Al", "Al", "Al", "Al", "Al", "Al", "Al", "N", "N", "N", "N", "N", "N", "N", "Ga", "Ga", "Ga", "Ga", "Ga", "Ga", "Ga", "N", "N", "N", "N", "N", "N", "N", "Nb", "Nb", "Nb", "Cr", "Cr", "Cr", "Nb", "Nb", "Nb", "Cr", "Cr", "Cr", "Cr", "Cr", "Cr", "Cr", "Cr", "Cr", "Nb", "Nb", "Nb", "Cr", "Cr", "Cr", "Nb", "Nb", "Nb", "Cr", "Cr", "Cr", "Cr", "Cr", "Cr", "Cr", "Cr", "Cr", "Nb", "Nb", "Nb", "Cr", "Cr", "Cr", "Nb", "Nb", "Nb"], "cartesian_positions_angstrom": [[-3.675, -1.809, -14.696], [-6.003, 4.076, -14.691], [-6.043, -2.306, -14.697], [-6.814, 1.795, -14.648], [-1.304, 4.988, -14.66], [-2.867, 6.787, -14.647], [-2.059, 2.731, -14.57], [-4.492, 2.272, -14.58], [-2.873, 0.393, -14.566], [-5.352, -0.056, -13.148], [-0.412, 0.811, -13.129], [-3.659, 4.642, -13.147], [-5.524, 2.778, -12.525], [-2.786, -0.74, -12.515], [-1.116, 3.415, -12.539], [-4.721, -2.718, -12.307], [-3.151, 1.814, -12.229], [-1.587, 6.337, -12.226], [-6.337, 0.013, -10.616], [-7.848, 2.673, -10.621], [-3.115, 5.485, -10.616], [-4.679, 2.667, -10.561], [-1.64, 2.72, -10.566], [-3.115, 0.06, -10.564], [-4.72, -2.724, -10.282], [-4.643, 4.511, -9.921], [-4.733, -0.828, -9.918], [-6.355, -3.686, -9.923], [-6.268, 1.812, -9.864], [-1.58, -0.887, -9.862], [-1.585, 4.52, -9.867], [-3.143, 1.817, -9.667], [-4.689, 4.525, -7.92], [-4.719, -0.875, -7.919], [-6.319, -3.649, -7.921], [-6.292, 1.824, -7.893], [-1.579, -0.911, -7.893], [-1.565, 4.538, -7.895], [-3.145, 1.816, -7.796], [-4.718, -2.724, -7.407], [-0.007, 0.002, -7.32], [-6.286, 0.007, -7.32], [-3.142, 5.441, -7.321], [-4.736, 2.741, -7.286], [-1.548, 2.732, -7.286], [-3.151, -0.024, -7.285], [-4.718, -2.724, -5.474], [-6.292, 0.001, -5.426], [-3.146, -0.006, -5.406], [-4.722, 2.728, -5.406], [-0.0, -0.001, -5.426], [-1.567, 2.727, -5.407], [-3.144, 5.449, -5.427], [-6.278, -3.631, -4.765], [-1.573, 4.544, -4.754], [-4.724, -0.919, -4.765], [-6.294, 1.814, -4.754], [-1.569, -0.91, -4.754], [-3.145, 1.816, -4.754], [-4.725, 4.551, -4.765], [-6.291, -3.632, -2.798], [-1.573, 4.54, -2.798], [-4.718, -0.908, -2.798], [-6.291, 1.816, -2.798], [-1.573, -0.908, -2.798], [-3.145, 1.816, -2.798], [-4.718, 4.54, -2.798], [-4.718, -2.724, -2.226], [-6.291, 0.0, -2.226], [-3.145, 0.0, -2.226], [-4.718, 2.724, -2.226], [0.0, 0.0, -2.226], [-1.573, 2.724, -2.226], [-3.145, 5.448, -2.226], [-4.718, -2.724, -0.334], [-6.291, 0.0, -0.334], [-3.145, 0.0, -0.334], [-4.718, 2.724, -0.334], [0.0, 0.0, -0.334], [-1.573, 2.724, -0.334], [-3.145, 5.448, -0.334], [-6.291, -3.632, 0.334], [-1.573, 4.54, 0.334], [-4.718, -0.908, 0.334], [-6.291, 1.816, 0.334], [-1.573, -0.908, 0.334], [-3.145, 1.816, 0.334], [-4.718, 4.54, 0.334], [-6.291, -3.632, 2.3], [-1.573, 4.54, 2.3], [-4.718, -0.908, 2.3], [-6.291, 1.816, 2.3], [-1.573, -0.908, 2.3], [-3.145, 1.816, 2.3], [-4.718, 4.54, 2.3], [-4.718, -2.724, 2.872], [-6.291, 0.0, 2.872], [-3.145, 0.0, 2.872], [-4.718, 2.724, 2.872], [0.0, 0.0, 2.872], [-1.573, 2.724, 2.872], [-3.145, 5.448, 2.872], [-4.723, -2.719, 4.763], [-6.293, 0.002, 4.764], [-3.144, 0.002, 4.764], [-4.725, 2.72, 4.764], [0.003, 0.001, 4.762], [-1.578, 2.72, 4.762], [-3.147, 5.45, 4.768], [-6.295, -3.633, 5.427], [-1.571, 4.534, 5.423], [-4.718, -0.901, 5.428], [-6.297, 1.814, 5.441], [-1.569, -0.899, 5.429], [-3.152, 1.817, 5.434], [-4.726, 4.537, 5.418], [-6.295, -3.629, 7.382], [-4.732, 4.537, 7.372], [-1.575, 4.524, 7.38], [-4.717, -0.892, 7.388], [-1.562, -0.893, 7.393], [-3.16, 1.817, 7.396], [-6.302, 1.808, 7.41], [-3.151, 5.447, 7.912], [-4.728, -2.709, 7.946], [-1.58, 2.706, 7.972], [-6.305, -0.016, 7.977], [-4.734, 2.727, 7.975], [-3.139, 0.003, 7.975], [-6.28, -5.425, 7.999], [-3.16, 5.448, 9.776], [-4.727, -2.675, 9.815], [-1.596, 2.671, 9.862], [-6.334, -0.05, 9.886], [-3.11, -0.004, 9.879], [-4.754, 2.736, 9.88], [-6.25, -5.39, 9.915], [-4.74, 4.603, 10.465], [-1.68, 4.479, 10.49], [-1.502, -0.944, 10.479], [-4.695, -0.891, 10.536], [-3.188, 1.817, 10.54], [-6.308, 1.761, 10.557], [-6.262, -3.542, 10.617], [-4.776, 4.859, 12.38], [-2.086, 4.238, 12.389], [-2.795, 6.969, 12.391], [-6.066, -2.899, 12.461], [-3.517, 1.784, 12.484], [-4.495, -0.684, 12.486], [-6.276, 1.418, 12.503], [-6.542, -0.922, 13.12], [-5.22, 3.136, 13.187], [-2.524, -0.011, 13.195], [-4.245, -2.199, 13.509], [-2.471, 2.791, 13.559], [-7.654, 1.815, 13.617], [-3.205, 5.338, 13.79], [-6.376, -3.782, 14.23], [-4.818, 0.773, 14.29], [-3.285, -1.116, 15.613], [-3.954, 3.029, 15.628], [-7.196, 0.332, 15.634], [-3.988, -3.425, 15.625], [-5.566, -1.544, 15.699], [-1.614, 3.549, 15.642], [-2.467, 1.237, 15.709], [-6.404, 2.536, 15.711], [-0.983, -0.604, 15.672], [-6.388, -3.792, 17.202], [-3.25, 5.285, 17.059], [-4.814, 0.738, 17.205], [-5.353, 3.467, 17.678], [-6.916, -1.074, 17.678], [-2.186, -0.167, 17.689], [-2.73, 2.583, 18.187], [-4.265, -1.987, 18.176], [-7.449, 1.625, 18.191], [-4.286, 4.38, 19.71], [-5.862, -0.18, 19.713], [-1.148, 0.742, 19.714], [-5.078, -4.256, 19.718], [-1.939, 4.825, 19.706], [-3.493, 0.287, 19.709], [-5.079, 2.109, 19.709], [-6.639, -2.435, 19.714], [-1.933, -1.541, 19.709], [-2.714, 2.565, 21.248], [-4.282, -1.987, 21.245], [-7.442, 1.643, 21.245], [-6.386, -3.806, 21.73], [-3.235, 5.281, 21.8], [-4.816, 0.743, 21.723], [-5.328, 3.473, 22.243], [-6.911, -1.088, 22.254], [-2.18, -0.171, 22.247]]}}], "notes_on_the_results": {"notes": ["in cells 1 and 2 the two interfaces together hold much more N than the semiconductor's formula gives, as the search could add and remove atoms; a real contact with less N to draw on could have another barrier", "the search could add or remove atoms at the chemical potentials given, as if from a reservoir, and the interface energy includes what that gained; had the two crystals been their only source, with pure elements left over or the alloy's proportions shifted, the same cells would give 1.47 J/m², or less if those elements reacted in turn"]}, "run_times": ["structure search with the learned potential PET-MAD, 2 runs (181 to 196 atoms): 804 to 820 s each on 16 vCPUs (AMD EPYC).", "r²SCAN relaxation in our DFT code, 2 runs (181 to 196 atoms): 281 to 352 s each on 16 vCPUs (AMD EPYC).", "r²SCAN single point in our DFT code (181 atoms): 1,684 s on 16 vCPUs (AMD EPYC).", "r²SCAN single point in our DFT code (196 atoms): 258 s on 16 vCPUs (AMD EPYC)."]}